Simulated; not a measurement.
{"film": "amorphous InGaZnO₄ (cooled at 3 K/ps)", "defect": "one added H", "method": "Plane-wave PAW DFT in VASP 6.6.1, with the potentials In_d, Ga_d_GW, Zn, O and H, at 450 eV, in a periodic amorphous cell of about 72 metal atoms, made self-consistent at the one k-point (¼, ¼, ¼). Each run begins with a rough one in PBEsol, which in a charged cell gives a BRMIX warning, as it starts from neutral atoms. Every run is a single point at a structure that r²SCAN relaxed in our DFT code, in a cell that a learned potential had quenched. A defect's structure is a minimum from a search about one site. It needn't be the lowest there, nor its charge the stable one. The cell has one defect for about 100 O, and a uniform background cancels any charge. Its O are matched to the perfect film's by the least movement, which also names any vacant site, and a distance from the defect is from the nearest of that site and its H. r²SCAN and LAK are meta-GGAs, and HSE06 is a screened hybrid. A hyperfine coupling, as ESR or ENDOR sees it, is between the cell's one unpaired electron and a nucleus, with the atoms at rest, scalar relativity and no spin–orbit coupling. It has an isotropic (Fermi contact) part and a dipolar one, and its principal values include both. The core's polarisation is included for O, and left out for the metals. The nuclear g-factors are 5.586 for ¹H, −0.758 for ¹⁷O, 1.231 for ¹¹⁵In, 1.344 for ⁶⁹Ga and 0.350 for ⁶⁷Zn, from PySCF's table. An atom's spin is that within its own sphere, so the atoms' spins add up to less than one, and H's small sphere holds only about 37% of a neutral H atom's. The spread is the share of the atoms over which the spin lies, by the participation ratio of their spins' sizes. The pattern's standard deviation is that in field of all the ESR lines together, resolved splittings included, from the couplings of all the cell's In, Ga and H, taken as those isotopes, over all directions, at a g of 2 and in a much greater field. It isn't one line's width, and where one nucleus gives most of it, ESR may see separate lines. In, Ga and Zn count as bonded to O within 2.65, 2.35 and 2.5 Å, and to H within 2.45, 2.2 and 2.25, and H to O within 1.3.", "film's_making": "The film is modelled by 8 cubic, periodic and stoichiometric cells of 168 atoms, with no surface and no hydrogen of their own. A learned potential cooled each from a melt, at 3 K/ps from 1,900 to 700 K, at no pressure. r²SCAN relaxed the cells to zero pressure, though a cube keeps a shear stress of about 1 GPa, and aged them: it put a vacancy (neutral, and +2) or a proton at each O, or a hydride beside each metal atom, relaxed, undid that and relaxed again, and kept any form that was over 0.04 eV lower with no O–O or metal–metal bond. A wider search can still find lower ones. A sputtered or ALD film isn't made so, and its structure may differ.", "known_errors": "Such a form is almost never the stable one, and many sites have none. Of about 2,100, 99% lay over the mean of the two neighbouring charges in HSE06, and a neutral H atom by 1.7 to 3.2 eV. In eight small radicals in r²SCAN, each element's largest principal values were on average within 3% of those of PySCF with all electrons. In another, whose spin lies in a p orbital of O, r²SCAN's isotropic part there was 50% too large, and HSE06's 4%. At a Zn with spin in its d shell, the core's term that is left out can exceed the isotropic coupling. In six defects' cells in r²SCAN, four k-points moved the largest isotropic coupling by at most 3%, though in three the gap closed, so a larger cell, which wasn't tried, might not hold the electron so. LAK's and HSE06's values are at r²SCAN's structure, and would differ at their own. No second code has repeated a film.", "lab_check": "Against the largest principal values at ten nuclei, of interstitial Zn in ZnSe, H in CaF₂, muonium in MgO and the radicals ZnH, GaO and InO, HSE06's median miss was 5%, with eight within 30%, which passes our bars of 15% and three quarters. r²SCAN's was 5%, and LAK's 6%. But the only Ga and In among them, in GaO and InO, were 46 and 68% too small in HSE06, 30 and 44% in r²SCAN, and 10 and 12% in LAK. We found no measured coupling of a vacancy, or in a film.", "series": "Hyperfine couplings: added H atoms in amorphous InGaZnO₄ (cooled at 3 K/ps)", "cell": {"name": "cell 2, site 90", "atoms_with_no_defect": "In24 Ga24 Zn24 O96", "side_Å": 12.95, "film's_density_g/cm³": 5.88}, "charge": "0", "hydrogen_is": "H on metal", "about_this_form": ["This form is a minimum in r²SCAN, but not in HSE06. Relaxing it in HSE06 in our DFT code led to another structure, with a move of 1.3 Å and a formation energy about 2.4 eV lower, whose highest electron lies in the conduction band. All values here, HSE06's included, are at r²SCAN's structure."], "electrons": "one fewer than O²⁻, OH⁻, H⁻ and H₂ need, as with a neutral H atom or a hole on O", "spin's_spread": {"r²SCAN": 0.041, "LAK": 0.041, "HSE06": 0.034}, "atom_with_the_most_spin_in_its_sphere": {"r²SCAN": "H 168", "LAK": "H 168", "HSE06": "H 168"}, "nuclei,_which_are_any_H_and_the_atoms_with_the_most_spin_or_contact_density": [{"nucleus": "¹H of atom 168", "neighbours_(and_how_many_O_each_metal_has)": "Zn at 1.81 Å (4 O), Zn at 1.94 Å (4 O); nearest O at 2.32 and 2.58 Å", "spin_in_s,_p_and_d": {"r²SCAN": "0.202 0.001 0.000", "LAK": "0.200 0.000 0.000", "HSE06": "0.229 0.000 0.000"}, "isotropic_coupling_MHz": {"HSE06": 870}, "principal_values_MHz": {"HSE06": [869, 870, 871]}}, {"nucleus": "¹⁷O of atom 165", "neighbours_(and_how_many_O_each_metal_has)": "Zn at 1.94 Å (4 O), Zn at 1.96 Å (5 O), In at 2.30 Å (5 O)", "from_the_defect_Å": 2.32, "in_the_perfect_film": "Zn at 1.92 Å (4 O), Zn at 1.95 Å (5 O), In at 2.33 Å (5 O)", "moved_from_there_Å": 0.1, "spin_in_s,_p_and_d": {"r²SCAN": "0.006 0.167 0.000", "LAK": "0.006 0.178 0.000", "HSE06": "0.006 0.181 0.000"}, "isotropic_coupling_MHz": {"HSE06": -36}, "principal_values_MHz": {"HSE06": [-2, -3, -103]}}, {"nucleus": "¹⁷O of atom 90", "neighbours_(and_how_many_O_each_metal_has)": "Ga at 1.87 Å (4 O), Ga at 1.88 Å (5 O), Zn at 1.99 Å (4 O)", "from_the_defect_Å": 2.63, "in_the_perfect_film": "Ga at 1.88 Å (4 O), Ga at 1.88 Å (5 O), Zn at 1.97 Å (4 O)", "moved_from_there_Å": 0.09, "spin_in_s,_p_and_d": {"r²SCAN": "0.003 0.058 0.000", "LAK": "0.003 0.059 0.000", "HSE06": "0.003 0.057 0.000"}, "isotropic_coupling_MHz": {"HSE06": -20.5}, "principal_values_MHz": {"HSE06": [-9.1, -9.2, -43.1]}}, {"nucleus": "⁶⁷Zn of atom 51", "neighbours": "O at 1.94, 1.97, 2.02 and 2.06 Å; H at 1.81 Å; nearest metal Ga at 2.85 Å", "from_the_defect_Å": 1.81, "in_the_perfect_film": "O at 1.92, 1.94, 1.97 and 2.06 Å; nearest metal Ga at 2.89 Å", "moved_from_there_Å": 0.15, "spin_in_s,_p_and_d": {"r²SCAN": "-0.015 -0.006 0.080", "LAK": "-0.015 -0.009 0.085", "HSE06": "-0.016 -0.006 0.068"}, "isotropic_coupling_MHz": {"HSE06": -72.5}, "principal_values_MHz": {"HSE06": [-59.3, -70.9, -87.4]}}, {"nucleus": "⁶⁷Zn of atom 53", "neighbours": "O at 1.95, 1.98, 1.98 and 1.99 Å; H at 1.94 Å; nearest metal Ga at 2.95 Å", "from_the_defect_Å": 1.94, "in_the_perfect_film": "O at 1.94, 1.94, 1.95 and 1.97 Å; nearest metal Ga at 2.93 Å", "moved_from_there_Å": 0.17, "spin_in_s,_p_and_d": {"r²SCAN": "-0.006 -0.001 0.057", "LAK": "-0.006 -0.002 0.060", "HSE06": "-0.006 0.001 0.044"}, "isotropic_coupling_MHz": {"HSE06": -27.1}, "principal_values_MHz": {"HSE06": [-15.2, -30.1, -36.0]}}, {"nucleus": "⁶⁷Zn of atom 69", "neighbours": "O at 1.94, 1.96, 2.11, 2.18 and 2.39 Å; nearest metal Ga at 2.87 Å", "from_the_defect_Å": 2.77, "in_the_perfect_film": "O at 1.95, 1.95, 2.13, 2.18 and 2.38 Å; nearest metal Ga at 2.87 Å", "moved_from_there_Å": 0.07, "spin_in_s,_p_and_d": {"r²SCAN": "-0.002 -0.002 0.000", "LAK": "-0.002 -0.003 0.000", "HSE06": "-0.002 -0.002 0.000"}, "isotropic_coupling_MHz": {"HSE06": -8.8}, "principal_values_MHz": {"HSE06": [-8.6, -8.7, -9.0]}}, {"nucleus": "¹¹⁵In of atom 4", "neighbours": "O at 2.05, 2.06, 2.13, 2.18 and 2.30 Å; nearest metal Zn at 3.12 Å", "from_the_defect_Å": 4.36, "in_the_perfect_film": "O at 2.05, 2.05, 2.13, 2.18 and 2.33 Å; nearest metal Zn at 3.06 Å", "moved_from_there_Å": 0.04, "spin_in_s,_p_and_d": {"r²SCAN": "-0.002 0.001 0.002", "LAK": "-0.003 0.001 0.002", "HSE06": "-0.003 0.001 0.002"}, "isotropic_coupling_MHz": {"HSE06": -70.1}, "principal_values_MHz": {"HSE06": [-64.4, -72.5, -73.3]}}], "ESR_pattern's_standard_deviation_mT": {"whole": {"r²SCAN": 15.7, "LAK": 15.5, "HSE06": 17.3}, "without_the_nucleus_that_adds_most": {"r²SCAN": 7.2, "LAK": 7.3, "HSE06": 7.5}}, "run_times": ["r²SCAN single point with spin, and hyperfine couplings, in VASP (169 atoms): 1,684 s on 16 vCPUs (Intel Xeon).", "LAK single point with spin, and hyperfine couplings, in VASP (169 atoms): 1,778 s on 16 vCPUs (Intel Xeon).", "HSE06 single point with spin, and hyperfine couplings, in VASP (169 atoms): 4,810 s on 32 vCPUs (AMD EPYC)."]}